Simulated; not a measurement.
{"formula": "Nb3V3Sb2", "space_group": "Pmm2", "property": "magnetic ground state among collinear orders", "method": {"name": "r²SCAN", "program": "dft", "known_error": "On metals of V to Ni other than oxides and halides in our tests, it told rightly whether a magnet has a net moment or is an antiferromagnet in 82 of 96, made strong magnets' net moments 14% too large on average, and gave moments to 13 of 22 that have no magnetic order. Its competing phases and elements may have used any of our builds. Put on one zero, their energies agreed within 0.13 meV per atom in nine of ten, but about one magnetic run in fifty ended in another state."}, "notes": ["The values leave out spin–orbit coupling."], "values": {"magnetic_order": "none", "kind_of_order_is_decided_in_this_method": true, "net_moment_μB_per_formula_unit": 0.0}, "structure": {"cell": {"a": 5.09, "b": 5.163, "c": 5.097}, "sites": [["Nb", "1a", 0, 0, 0], ["Nb", "2h", 0.5, 0.2504, 0.2468], ["V", "1a", 0, 0, 0.4985], ["V", "2f", 0.2536, 0.5, 0.7567], ["Sb", "1b", 0, 0.5, 0.2635], ["Sb", "1c", 0.5, 0, 0.7424]], "relaxed_in": "r²SCAN", "starting_structure": "a calculated one from the Open Quantum Materials Database"}, "ground_state": {"method": "r²SCAN", "program": "dft", "energy_above_hull_meV_per_atom": 68}, "notes_on_the_results": {"notes": ["No lower state came from starting with parallel or opposed spins."]}}